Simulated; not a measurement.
{"formula": "PtTe", "space_group": "R-3m", "property": "Raman spectrum", "method": {"name": "harmonic modes at Γ, from force constants by displacements in r²SCAN+rVV10", "program": "The DFT code, with our own scripts for the modes and their symmetries", "known_error": "In our tests on 8 metals, half of 23 measured Raman lines were met within 2.1%, but three were 13 to 15% off."}, "notes": ["Only a few kinds of bond are examined in naming a mode's motion, so it may also stretch others.", "The lines' areas aren't calculated.", "The k-points can move a metal's low modes far: in our tests a denser mesh raised one by half in one metal, and made a large imaginary one real in another.", "The values leave out spin–orbit coupling.", "The remaining notes are on the crystal's structure and ground state.", "A crystal with this formula and space group has been made, but this one began from another, predicted structure, and needn't have the same arrangement of atoms."], "caution": "Some of these results are doubtful; see the notes after them.", "values": {"lines_allowed_by_symmetry": 4, "strongest_line_cm-1": null, "strongest_line_percent_of_area": null, "strongest_line_efficiency_1e-9_per_cm_per_sr": null, "total_efficiency_1e-9_per_cm_per_sr": null, "lines": [{"frequency_cm-1": 91, "symmetry": "Eg", "kinetic_energy_and_motion": "Te 62%, Pt 38%"}, {"frequency_cm-1": 115, "symmetry": "A1g", "kinetic_energy_and_motion": "Pt 51%, Te 49%"}, {"frequency_cm-1": 168, "symmetry": "A1g", "kinetic_energy_and_motion": "Te 51%, Pt 49%"}, {"frequency_cm-1": 173, "symmetry": "Eg", "kinetic_energy_and_motion": "Pt 62%, Te 38%; stretches Pt–Te"}], "optical_modes_by_where_symmetry_allows_them": {"Raman": "2A1g + 2Eg", "infrared": "A2u + Eu"}}, "structure": {"cell": {"a": 3.93, "c": 21.781}, "sites": [["Pt", "6c", 0, 0, 0.2008], ["Te", "6c", 0, 0, 0.4075]], "relaxed_in": "r²SCAN+rVV10", "starting_structure": "a calculated one from the Alexandria database"}, "ground_state": {"method": "r²SCAN+rVV10", "program": "dft", "energy_above_hull_meV_per_atom": 41, "magnetic_order": "none"}, "notes_on_the_results": {"notes": ["In r²SCAN+rVV10 the crystal has no gap, so any laser would be in resonance.", "In its harmonic spectrum, by frozen waves, a mode at Γ or on the zone's boundary is too soft, beside the calculation's noise, to be sure of its frequency or that it's real.", "The remaining notes are on the crystal's structure and ground state.", "The crystal lies 41 meV per atom above another structure of this formula, a measured one (COD 8104022) in space group R-3m too but with its atoms arranged differently."]}, "run_times": {"this_property": ["r²SCAN+rVV10 finite-difference Γ-point phonons with their ground state (4 atoms, 2,646 k-points): 2.6 min on 16 vCPUs (Intel Xeon)."]}}